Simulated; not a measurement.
{"material": "amorphous Si₇₂B₁₄Mg₁₄ oxide", "family": "silicate glasses and oxynitrides", "design": {"base": "Si", "second": "B", "second_percent": 14, "third": "Mg", "third_percent": 14, "fourth": null, "fourth_percent": 0, "nitrogen": 0}, "nominal_atomic_percent": {"B": 5.02, "Mg": 5.02, "O": 64.16, "Si": 25.81}, "method": "One cell of this glass, which learned potentials quenched from the melt and DFT then relaxed. One cell's values scatter about the glass's. Springs kept the hot anions from pairing. So fast a quench leaves more disorder than a real glass has, and the composition may really crystallise or unmix. VASP then calculated the cells in r²SCAN+rVV10 at one k-point, without spin. A cell counts as relaxed if no force is over 0.15 eV/Å. A learned potential proposes how the ions follow a strain or a field, and directions in which it slides are pinned. That can leave one cell's modulus a fifth too high. The moduli are Voigt's averages, an upper bound. Neighbours are counted within 1.32 times the cation's usual distance to its three nearest anions, and their means are over the cations. The mean bond length averages each kind of bond's median. The formation energy is from the elements' crystals and molecules, whose runs had their own cutoff and k-meshes, with no correction. The electrons' responses are plain r²SCAN's. The spectrum is of independent electrons on a finer mesh, with the empty bands raised by HSE06's shift. Tauc's line is fitted where α is 30,000 to 200,000 per cm, and no gap is given where it ends well below the cells' lowest transitions. The index is at 633 nm, from ε∞ in a finite field, with that spectrum's dispersion.", "check_against_measurements": {"summary": "Against measurements on dense films and bulk glasses of oxides and oxynitrides, this method's mean error, and its root-mean-square error in a change, were: density 1% low and 5% (45 cases); Young's modulus 18% low and 21% (29 cases); index 1% high and 3% (34 cases); dielectric constant κ 3% low and 37% (76 cases); Tauc gap 13% low and 23% (31 cases, and 1 with no value). Over amorphous materials of all sorts, they were 1% high and 2% for 50 bond lengths, and 1% high and 13% for 53 coordination numbers. No formation energy or thermal conductivity was compared.", "properties": {"density": {"bar": "met", "least_change_taken_as_resolved": "12%"}, "Young's modulus": {"bar": "missed, with an error in a change of 21% (23% among films), against a bar of 11% and 64% for predicting no change", "least_change_taken_as_resolved": "26%"}, "refractive index": {"bar": "missed, with an error in a change of 4.1% among films, against a bar of 3.5% and 19% for predicting no change", "least_change_taken_as_resolved": "7%"}, "dielectric constant κ": {"bar": "missed, with an error in a change of 37% (45% among films), against a bar of 15% and 90% for predicting no change", "least_change_taken_as_resolved": "57%"}, "Tauc gap": {"bar": "missed, with an error in a change of 23%, against a bar of 9% and 39% for predicting no change", "least_change_taken_as_resolved": "26%"}, "mean bond length": {"bar": "missed, with an error in a change of 2.7% among films, against a bar of 2% and 22% for predicting no change", "least_change_taken_as_resolved": "4%"}, "mean coordination number": {"bar": "missed, with an error in a change of 13% (15% among films), against a bar of 10% and 69% for predicting no change", "least_change_taken_as_resolved": "17%"}}}, "atoms_in_the_cell": {"B": 4, "Mg": 5, "O": 63, "Si": 26}, "density_g_per_cm3": 2.043, "youngs_modulus_gpa": 45.982, "mean_coordination": 3.971, "mean_bond_length_angstrom": 1.661, "formation_energy_ev_per_atom": -2.903, "static_dielectric_constant": 3.84, "refractive_index": 1.439, "tauc_gap_ev": 6.928, "bulk_modulus_gpa": 27.816, "shear_modulus_gpa": 18.776, "electronic_dielectric_constant": 2.048, "hse06_gap_between_levels_at_gamma_ev": 5.463, "failures": [], "structure_from_the_learned_potential": {"cubic_cell_side_angstrom": 11.569, "positions_angstrom": {"B": [[5.258, 7.321, 6.989], [6.766, 6.499, 1.968], [5.457, 9.904, 4.269], [7.352, 7.037, 11.218]], "Mg": [[4.003, 3.714, 9.918], [2.618, 4.012, 0.715], [4.946, 10.13, 7.952], [2.591, 8.374, 7.77], [5.225, 2.877, 1.516]], "O": [[11.396, 11.151, 5.906], [10.376, 8.091, 1.911], [5.569, 2.572, 8.699], [5.789, 6.058, 2.78], [1.061, 3.833, 1.734], [4.591, 8.268, 7.668], [8.599, 7.494, 11.531], [1.582, 0.298, 10.153], [6.878, 7.113, 9.948], [4.246, 0.866, 4.293], [4.755, 0.626, 6.913], [6.789, 10.169, 7.857], [10.42, 3.693, 3.282], [11.486, 5.941, 2.914], [6.544, 1.797, 5.347], [3.406, 10.325, 11.157], [9.418, 9.886, 7.243], [4.151, 3.98, 2.681], [2.715, 7.383, 10.863], [8.579, 11.246, 9.39], [2.409, 7.93, 5.714], [7.073, 2.625, 1.628], [1.828, 11.299, 4.152], [7.96, 6.974, 2.445], [1.354, 7.713, 1.601], [2.922, 10.113, 8.528], [0.258, 8.761, 6.772], [0.429, 6.239, 5.874], [9.3, 1.419, 2.624], [4.075, 9.84, 4.267], [3.53, 11.145, 2.076], [4.981, 7.143, 5.643], [7.093, 0.129, 2.437], [6.913, 4.614, 9.319], [11.414, 1.459, 4.154], [2.218, 6.673, 8.434], [6.042, 10.742, 5.19], [4.227, 0.452, 9.407], [8.297, 0.621, 6.952], [3.111, 2.473, 8.098], [8.205, 9.465, 1.588], [6.508, 6.519, 0.606], [3.432, 5.954, 1.254], [3.775, 8.559, 1.435], [5.719, 10.173, 0.848], [1.138, 3.906, 7.013], [2.37, 4.739, 10.381], [0.327, 8.236, 4.069], [8.116, 2.259, 9.701], [0.503, 1.825, 8.364], [6.116, 6.419, 7.551], [4.086, 2.92, 0.028], [9.116, 2.351, 5.121], [11.496, 10.79, 8.506], [1.167, 4.184, 4.392], [6.203, 9.344, 3.289], [7.723, 3.148, 7.247], [2.958, 5.388, 5.927], [3.397, 6.508, 3.656], [10.539, 1.065, 10.269], [1.716, 1.458, 6.083], [8.437, 0.758, 0.255], [4.528, 5.69, 9.561]], "Si": [[0.2, 0.586, 9.35], [4.431, 1.52, 8.226], [4.248, 5.546, 2.643], [8.84, 7.981, 1.504], [7.158, 3.129, 8.755], [8.203, 10.821, 7.86], [3.353, 11.192, 3.681], [10.996, 10.15, 7.104], [7.962, 1.337, 1.714], [0.309, 4.363, 2.993], [1.4, 4.922, 5.791], [10.036, 2.232, 3.784], [0.788, 0.574, 5.075], [2.775, 7.412, 0.902], [8.907, 0.95, 10.311], [4.112, 10.067, 0.993], [2.937, 11.055, 9.822], [0.119, 7.477, 2.615], [3.488, 6.747, 5.23], [6.077, 6.0, 9.106], [1.598, 2.426, 7.373], [6.844, 10.173, 2.027], [7.966, 1.967, 6.152], [2.831, 6.149, 9.776], [5.424, 0.665, 5.388], [0.756, 7.784, 5.555]]}}, "structure_relaxed_by_dft": {"cubic_cell_side_angstrom": 11.564, "positions_angstrom": {"B": [[5.259, 7.324, 6.977], [6.751, 6.517, 1.959], [5.449, 9.873, 4.274], [7.344, 7.068, 11.203]], "Mg": [[4.047, 3.71, 9.942], [2.604, 3.994, 0.7], [4.935, 10.121, 7.967], [2.584, 8.372, 7.771], [5.198, 2.865, 1.567]], "O": [[11.381, 11.146, 5.888], [10.375, 8.087, 1.914], [5.565, 2.569, 8.704], [5.775, 6.059, 2.765], [1.068, 3.808, 1.743], [4.582, 8.264, 7.662], [8.589, 7.53, 11.524], [1.573, 0.296, 10.163], [6.881, 7.125, 9.926], [4.257, 0.847, 4.291], [4.77, 0.618, 6.915], [6.772, 10.159, 7.863], [10.412, 3.699, 3.285], [11.504, 5.938, 2.899], [6.559, 1.775, 5.338], [3.411, 10.311, 11.148], [9.408, 9.882, 7.238], [4.138, 3.977, 2.724], [2.725, 7.367, 10.841], [8.566, 11.23, 9.4], [2.414, 7.94, 5.714], [7.048, 2.637, 1.634], [1.829, 11.287, 4.143], [7.948, 6.992, 2.438], [1.358, 7.711, 1.579], [2.917, 10.116, 8.522], [0.257, 8.768, 6.763], [0.44, 6.249, 5.871], [9.265, 1.425, 2.642], [4.061, 9.817, 4.282], [3.556, 11.121, 2.076], [4.987, 7.155, 5.624], [7.051, 0.143, 2.447], [6.908, 4.611, 9.317], [11.416, 1.459, 4.127], [2.225, 6.655, 8.41], [6.039, 10.709, 5.196], [4.215, 0.462, 9.411], [8.289, 0.621, 6.975], [3.108, 2.465, 8.074], [8.22, 9.491, 1.617], [6.491, 6.55, 0.594], [3.42, 5.934, 1.251], [3.791, 8.537, 1.423], [5.735, 10.154, 0.824], [1.141, 3.908, 7.003], [2.392, 4.716, 10.363], [0.342, 8.237, 4.056], [8.106, 2.251, 9.702], [0.504, 1.838, 8.375], [6.113, 6.413, 7.536], [4.097, 2.917, 0.054], [9.143, 2.343, 5.146], [11.49, 10.804, 8.492], [1.167, 4.186, 4.393], [6.18, 9.338, 3.27], [7.712, 3.146, 7.241], [2.968, 5.4, 5.913], [3.383, 6.528, 3.641], [10.524, 1.062, 10.275], [1.706, 1.447, 6.082], [8.414, 0.756, 0.27], [4.536, 5.688, 9.552]], "Si": [[0.193, 0.592, 9.354], [4.429, 1.519, 8.219], [4.235, 5.542, 2.648], [8.839, 8.003, 1.507], [7.157, 3.127, 8.753], [8.191, 10.804, 7.868], [3.356, 11.171, 3.681], [10.985, 10.154, 7.097], [7.933, 1.344, 1.724], [0.311, 4.357, 2.993], [1.408, 4.93, 5.787], [10.031, 2.233, 3.786], [0.784, 0.569, 5.057], [2.782, 7.399, 0.886], [8.891, 0.941, 10.32], [4.128, 10.046, 0.983], [2.929, 11.053, 9.824], [0.132, 7.476, 2.605], [3.491, 6.763, 5.214], [6.085, 6.004, 9.094], [1.592, 2.424, 7.366], [6.838, 10.178, 2.028], [7.973, 1.96, 6.155], [2.839, 6.131, 9.754], [5.437, 0.644, 5.387], [0.762, 7.795, 5.549]]}}, "run_times": ["melt and quench on the learned potential PET-MAD-S 1.6 (with VASP's single points, to correct its pressure), 6 runs (98 to 103 atoms): 4,143 to 5,818 s each on 4 vCPUs (AMD EPYC).", "r²SCAN+rVV10 relaxation in VASP, 6 runs (98 to 103 atoms): 178 to 728 s each on 16 vCPUs (AMD EPYC, Intel Xeon).", "r²SCAN response to a field in VASP, 4 runs (98 to 103 atoms): 696 to 1,088 s each on 16 vCPUs (AMD EPYC, Intel Xeon).", "r²SCAN+rVV10 force constants in VASP, 4 runs (98 to 103 atoms): 374 to 666 s each on 16 vCPUs (Intel Xeon).", "r²SCAN+rVV10 elastic constants in VASP, 6 runs (98 to 103 atoms): 578 to 1,469 s each on 16 vCPUs (AMD EPYC, Intel Xeon).", "HSE06 levels in VASP, 4 runs (98 to 103 atoms): 99 to 149 s each on 16 vCPUs (AMD EPYC).", "r²SCAN optical spectrum in VASP, 4 runs (98 to 103 atoms): 390 to 648 s each on 16 vCPUs (AMD EPYC, Intel Xeon).", "r²SCAN response to a field in VASP (again, by damped steps, as the Born charges had missed their sum rule) (98 atoms): 1,240 s on 16 vCPUs (AMD EPYC)."]}